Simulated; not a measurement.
{"series": "On MgCl₂(10-14), one Mg atom takes one C₂H₅ after another", "what_changes": "their number", "about": "These values are gathered from the members' own records, and the series may have further members that aren't given here. A pair of members is compared in the methods that have both. The methods disagree on it if two put it in opposite orders, each by more than any stated margin, and it's otherwise too close to tell if one is within that margin. Signs are counted likewise. A percentage is null where the mean size is within the margin. Agreement between methods doesn't show that they're right.", "quantities": [{"quantity": "the energy to take up the last ligand from its acid, in eV", "methods_and_checks": ["A model of a step in thermal atomic layer etching. Materials and reagents are varied systematically, so this pair needn't be a known or workable etch. Each value is the energy of its equation's right side less the left, so a large positive one is a very unfavourable step. What isn't in square brackets is a gas. Each gas is the one written molecule, though some would condense or form dimers, as those of Al and Ga do strongly. Plane-wave PAW DFT, with no zero-point terms. Learned potentials proposed the structures, r²SCAN+rVV10 converged them, and any other method is a single point on those. RPBE has no dispersion term, so can put a state that dispersion binds, as it does a large adsorbed molecule, far too high. This sort missed our check against the temperatures at which chlorosilanes and TiCl₄ begin to etch fluoride powders, which tests only an order. Over 17 cases, the energy of an atom's whole removal from one flat face in r²SCAN+rVV10 put 28 of 38 like pairs (74%) in the measured order, where the mark was 75% and chance gives 50%. Those cases rest on seven slabs, and no other ligand or sort of surface was tested. With two or more ligands on the atom, one search alone can miss a far lower form. "], "members": [{"member": "1", "note": "[surface] + C₂H₆ → [Mg with 1 C₂H₅] + HCl.", "r²SCAN+rVV10": 2.93, "HSE06-D3(BJ)": 2.87, "rev-vdW-DF2": 2.78, "RPBE": 2.91, "ωB97M-V": 2.86}, {"member": "2", "note": "[Mg with 1 C₂H₅] + C₂H₆ → [Mg with 2 C₂H₅] + HCl. With 2 C₂H₅, a form with a ligand on a neighbouring atom may lie lower.", "r²SCAN+rVV10": 2.98, "HSE06-D3(BJ)": 2.92, "rev-vdW-DF2": 2.84, "RPBE": 3.06, "ωB97M-V": 2.92}], "agreement": {"margin": 0.03, "all methods but RPBE": {"on_each_member's_sign": {"agree": 2, "disagree": 0}, "on_each_pair's_order": {"agree": 1, "disagree": 0}}, "all methods": {"on_each_member's_sign": {"agree": 2, "disagree": 0}, "on_each_pair's_order": {"agree": 1, "disagree": 0}}, "HSE06-D3(BJ) against r²SCAN+rVV10": {"on_each_member's_sign": {"agree": 2, "disagree": 0}, "on_each_pair's_order": {"agree": 1, "disagree": 0}, "mean_difference": -0.06, "mean_absolute_difference_as_percent_of_the_mean_size": 2.0, "mean_absolute_difference_in_changes_between_members_as_percent_of_their_mean_size": 0.0}, "rev-vdW-DF2 against r²SCAN+rVV10": {"on_each_member's_sign": {"agree": 2, "disagree": 0}, "on_each_pair's_order": {"agree": 1, "disagree": 0}, "mean_difference": -0.145, "mean_absolute_difference_as_percent_of_the_mean_size": 4.9, "mean_absolute_difference_in_changes_between_members_as_percent_of_their_mean_size": 20.0}, "ωB97M-V against r²SCAN+rVV10": {"on_each_member's_sign": {"agree": 2, "disagree": 0}, "on_each_pair's_order": {"agree": 1, "disagree": 0}, "mean_difference": -0.065, "mean_absolute_difference_as_percent_of_the_mean_size": 2.2, "mean_absolute_difference_in_changes_between_members_as_percent_of_their_mean_size": 20.0}, "RPBE against r²SCAN+rVV10": {"on_each_member's_sign": {"agree": 2, "disagree": 0}, "on_each_pair's_order": {"agree": 1, "disagree": 0}, "mean_difference": 0.03, "mean_absolute_difference_as_percent_of_the_mean_size": 1.7, "mean_absolute_difference_in_changes_between_members_as_percent_of_their_mean_size": 200.0}}}, {"quantity": "the energy for the atom to leave with its ligands, in eV", "methods_and_checks": ["A model of a step in thermal atomic layer etching. Materials and reagents are varied systematically, so this pair needn't be a known or workable etch. Each value is the energy of its equation's right side less the left, so a large positive one is a very unfavourable step. What isn't in square brackets is a gas. Each gas is the one written molecule, though some would condense or form dimers, as those of Al and Ga do strongly. Plane-wave PAW DFT, with no zero-point terms. Learned potentials proposed the structures, r²SCAN+rVV10 converged them, and any other method is a single point on those. RPBE has no dispersion term, so can put a state that dispersion binds, as it does a large adsorbed molecule, far too high. This sort missed our check against the temperatures at which chlorosilanes and TiCl₄ begin to etch fluoride powders, which tests only an order. Over 17 cases, the energy of an atom's whole removal from one flat face in r²SCAN+rVV10 put 28 of 38 like pairs (74%) in the measured order, where the mark was 75% and chance gives 50%. Those cases rest on seven slabs, and no other ligand or sort of surface was tested. With two or more ligands on the atom, one search alone can miss a far lower form. "], "members": [{"member": "1", "note": "[Mg with 1 C₂H₅] → [vacancy] + MgCl(C₂H₅).", "r²SCAN+rVV10": 2.88, "HSE06-D3(BJ)": 2.93, "rev-vdW-DF2": 2.52, "RPBE": 1.33, "ωB97M-V": 2.86}, {"member": "2", "note": "[Mg with 2 C₂H₅] → [vacancy] + Mg(C₂H₅)₂. With 2 C₂H₅, a form with a ligand on a neighbouring atom may lie lower.", "r²SCAN+rVV10": 2.52, "HSE06-D3(BJ)": 2.56, "rev-vdW-DF2": 2.15, "RPBE": 0.75, "ωB97M-V": 2.5}], "agreement": {"margin": 0.03, "all methods but RPBE": {"on_each_member's_sign": {"agree": 2, "disagree": 0}, "on_each_pair's_order": {"agree": 1, "disagree": 0}}, "all methods": {"on_each_member's_sign": {"agree": 2, "disagree": 0}, "on_each_pair's_order": {"agree": 1, "disagree": 0}}, "HSE06-D3(BJ) against r²SCAN+rVV10": {"on_each_member's_sign": {"agree": 2, "disagree": 0}, "on_each_pair's_order": {"agree": 1, "disagree": 0}, "mean_difference": 0.045, "mean_absolute_difference_as_percent_of_the_mean_size": 1.7, "mean_absolute_difference_in_changes_between_members_as_percent_of_their_mean_size": 2.8}, "rev-vdW-DF2 against r²SCAN+rVV10": {"on_each_member's_sign": {"agree": 2, "disagree": 0}, "on_each_pair's_order": {"agree": 1, "disagree": 0}, "mean_difference": -0.365, "mean_absolute_difference_as_percent_of_the_mean_size": 13.5, "mean_absolute_difference_in_changes_between_members_as_percent_of_their_mean_size": 2.8}, "ωB97M-V against r²SCAN+rVV10": {"on_each_member's_sign": {"agree": 2, "disagree": 0}, "on_each_pair's_order": {"agree": 1, "disagree": 0}, "mean_difference": -0.02, "mean_absolute_difference_as_percent_of_the_mean_size": 0.7, "mean_absolute_difference_in_changes_between_members_as_percent_of_their_mean_size": 0.0}, "RPBE against r²SCAN+rVV10": {"on_each_member's_sign": {"agree": 2, "disagree": 0}, "on_each_pair's_order": {"agree": 1, "disagree": 0}, "mean_difference": -1.66, "mean_absolute_difference_as_percent_of_the_mean_size": 61.5, "mean_absolute_difference_in_changes_between_members_as_percent_of_their_mean_size": 61.1}}}, {"quantity": "the energy of the whole removal from this site, in eV", "methods_and_checks": ["A model of a step in thermal atomic layer etching. Materials and reagents are varied systematically, so this pair needn't be a known or workable etch. Each value is the energy of its equation's right side less the left, so a large positive one is a very unfavourable step. What isn't in square brackets is a gas. Each gas is the one written molecule, though some would condense or form dimers, as those of Al and Ga do strongly. Plane-wave PAW DFT, with no zero-point terms. Learned potentials proposed the structures, r²SCAN+rVV10 converged them, and any other method is a single point on those. RPBE has no dispersion term, so can put a state that dispersion binds, as it does a large adsorbed molecule, far too high. This sort missed our check against the temperatures at which chlorosilanes and TiCl₄ begin to etch fluoride powders, which tests only an order. Over 17 cases, the energy of an atom's whole removal from one flat face in r²SCAN+rVV10 put 28 of 38 like pairs (74%) in the measured order, where the mark was 75% and chance gives 50%. Those cases rest on seven slabs, and no other ligand or sort of surface was tested. With two or more ligands on the atom, one search alone can miss a far lower form. "], "members": [{"member": "1", "note": "[surface] + C₂H₆ → [vacancy] + MgCl(C₂H₅) + HCl.", "r²SCAN+rVV10": 5.81, "HSE06-D3(BJ)": 5.81, "rev-vdW-DF2": 5.3, "RPBE": 4.23, "ωB97M-V": 5.73}, {"member": "2", "note": "[surface] + 2 C₂H₆ → [vacancy] + Mg(C₂H₅)₂ + 2 HCl.", "r²SCAN+rVV10": 8.43, "HSE06-D3(BJ)": 8.35, "rev-vdW-DF2": 7.77, "RPBE": 6.71, "ωB97M-V": 8.28}], "agreement": {"margin": 0.03, "all methods but RPBE": {"on_each_member's_sign": {"agree": 2, "disagree": 0}, "on_each_pair's_order": {"agree": 1, "disagree": 0}}, "all methods": {"on_each_member's_sign": {"agree": 2, "disagree": 0}, "on_each_pair's_order": {"agree": 1, "disagree": 0}}, "HSE06-D3(BJ) against r²SCAN+rVV10": {"on_each_member's_sign": {"agree": 2, "disagree": 0}, "on_each_pair's_order": {"agree": 1, "disagree": 0}, "mean_difference": -0.04, "mean_absolute_difference_as_percent_of_the_mean_size": 0.6, "mean_absolute_difference_in_changes_between_members_as_percent_of_their_mean_size": 3.1}, "rev-vdW-DF2 against r²SCAN+rVV10": {"on_each_member's_sign": {"agree": 2, "disagree": 0}, "on_each_pair's_order": {"agree": 1, "disagree": 0}, "mean_difference": -0.585, "mean_absolute_difference_as_percent_of_the_mean_size": 8.2, "mean_absolute_difference_in_changes_between_members_as_percent_of_their_mean_size": 5.7}, "ωB97M-V against r²SCAN+rVV10": {"on_each_member's_sign": {"agree": 2, "disagree": 0}, "on_each_pair's_order": {"agree": 1, "disagree": 0}, "mean_difference": -0.115, "mean_absolute_difference_as_percent_of_the_mean_size": 1.6, "mean_absolute_difference_in_changes_between_members_as_percent_of_their_mean_size": 2.7}, "RPBE against r²SCAN+rVV10": {"on_each_member's_sign": {"agree": 2, "disagree": 0}, "on_each_pair's_order": {"agree": 1, "disagree": 0}, "mean_difference": -1.65, "mean_absolute_difference_as_percent_of_the_mean_size": 23.2, "mean_absolute_difference_in_changes_between_members_as_percent_of_their_mean_size": 5.3}}}, {"quantity": "the energy of the whole removal from the bulk crystal, in eV", "methods_and_checks": ["A model of a step in thermal atomic layer etching. Materials and reagents are varied systematically, so this pair needn't be a known or workable etch. Each value is the energy of its equation's right side less the left, so a large positive one is a very unfavourable step. What isn't in square brackets is a gas. Each gas is the one written molecule, though some would condense or form dimers, as those of Al and Ga do strongly. Plane-wave PAW DFT, with no zero-point terms. Learned potentials proposed the structures, r²SCAN+rVV10 converged them, and any other method is a single point on those. RPBE has no dispersion term, so can put a state that dispersion binds, as it does a large adsorbed molecule, far too high. This sort missed our check against the temperatures at which chlorosilanes and TiCl₄ begin to etch fluoride powders, which tests only an order. Over 17 cases, the energy of an atom's whole removal from one flat face in r²SCAN+rVV10 put 28 of 38 like pairs (74%) in the measured order, where the mark was 75% and chance gives 50%. Those cases rest on seven slabs, and no other ligand or sort of surface was tested. With two or more ligands on the atom, one search alone can miss a far lower form. "], "members": [{"member": "1", "note": "[Mg's share of the crystal] + C₂H₆ → MgCl(C₂H₅) + HCl.", "r²SCAN+rVV10": 5.13, "HSE06-D3(BJ)": 5.11, "rev-vdW-DF2": 4.65, "RPBE": 3.78, "ωB97M-V": 5.04}, {"member": "2", "note": "[Mg's share of the crystal] + 2 C₂H₆ → Mg(C₂H₅)₂ + 2 HCl.", "r²SCAN+rVV10": 7.75, "HSE06-D3(BJ)": 7.66, "rev-vdW-DF2": 7.12, "RPBE": 6.25, "ωB97M-V": 7.59}], "agreement": {"margin": 0.03, "all methods but RPBE": {"on_each_member's_sign": {"agree": 2, "disagree": 0}, "on_each_pair's_order": {"agree": 1, "disagree": 0}}, "all methods": {"on_each_member's_sign": {"agree": 2, "disagree": 0}, "on_each_pair's_order": {"agree": 1, "disagree": 0}}, "HSE06-D3(BJ) against r²SCAN+rVV10": {"on_each_member's_sign": {"agree": 2, "disagree": 0}, "on_each_pair's_order": {"agree": 1, "disagree": 0}, "mean_difference": -0.055, "mean_absolute_difference_as_percent_of_the_mean_size": 0.9, "mean_absolute_difference_in_changes_between_members_as_percent_of_their_mean_size": 2.7}, "rev-vdW-DF2 against r²SCAN+rVV10": {"on_each_member's_sign": {"agree": 2, "disagree": 0}, "on_each_pair's_order": {"agree": 1, "disagree": 0}, "mean_difference": -0.555, "mean_absolute_difference_as_percent_of_the_mean_size": 8.6, "mean_absolute_difference_in_changes_between_members_as_percent_of_their_mean_size": 5.7}, "ωB97M-V against r²SCAN+rVV10": {"on_each_member's_sign": {"agree": 2, "disagree": 0}, "on_each_pair's_order": {"agree": 1, "disagree": 0}, "mean_difference": -0.125, "mean_absolute_difference_as_percent_of_the_mean_size": 1.9, "mean_absolute_difference_in_changes_between_members_as_percent_of_their_mean_size": 2.7}, "RPBE against r²SCAN+rVV10": {"on_each_member's_sign": {"agree": 2, "disagree": 0}, "on_each_pair's_order": {"agree": 1, "disagree": 0}, "mean_difference": -1.43, "mean_absolute_difference_as_percent_of_the_mean_size": 22.1, "mean_absolute_difference_in_changes_between_members_as_percent_of_their_mean_size": 5.7}}}]}